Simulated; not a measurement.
{"material": "amorphous Zn₀.₉Sc₀.₁O₁.₀₅ on 4H-SiC", "family": "amorphous insulators on GaN and silicon carbide", "design": {"channel": "4H-SiC", "host": "Zn", "guest": "Sc", "share": 0.1, "nitrogen": 0}, "what": "one cell of amorphous Zn₀.₉Sc₀.₁O₁.₀₅", "formula": "Sc6Zn58O67", "method": "Quenched from the melt with the learned potential PET-MAD, which also gave the vibrations, and relaxed with its cell in r²SCAN (our DFT code). The gap with vibrations is from one snapshot, so its difference from the gap at rest is noisy. A gap is at Γ. It passes over one filled level for every 20 anions, and up to as many empty ones that are spread over fewer than ten atoms. The optical permittivity is from r²SCAN in VASP.", "check_against_measurements": {"summary": "Barriers for holes were compared with 18 photoemission values from three groups, mostly of simple oxides on GaN. A change of insulator within one group's values was 0.63 eV off, against 1.03 eV for predicting no change, but among the metal oxides alone it was hardly better than predicting no change. Barriers for electrons failed the same check (1.6 eV off, no better than no change), and oxynitrides, the interface's own dipole and the other properties are unchecked.", "properties": {"barrier for holes": {"bar": "missed, with an error in a change of 0.63 eV, where 0.5 was allowed and predicting no change gives 1.03", "least_change_taken_as_resolved": "0.65 eV"}}, "failed": {"barrier for electrons": "an error in a change of 1.63 eV, against a bar of 0.50 and 1.60 for predicting no change"}}, "known_limit": "Against 12 measured cases on GaN and SiC, ten of this method's conduction edges were within about 0.8 eV, as often high as low. MgO's was about 3 eV too low, and that of an oxide of Al and Ti 1.5 eV too high. So a change in the barrier for electrons between insulators was no better than predicting none.", "caveats": ["By our own rule, a cell is partly crystallised if its cations' strongest Bragg peak is over half a perfect crystal's. Glassy ones have 0.15 to 0.4 of it, and some lie between.", "The hybrid's gaps of these glasses can miss those of real films by about 2 eV either way. Silica's is 9.9 eV against a measured 8.9 (Afanas'ev and Stesmans, 2000), and MgO's barriers on GaN are 2.3 eV for holes and 0.1 for electrons, against a measured 1.2 and 2.8 (Supardan and colleagues, 2019)."], "quench_ps": 15.3, "partly_crystallised": false, "density_g_cm3": 5.327, "optical_permittivity_zz": 4.314, "gap_ev": {"r2scan": 1.58, "hse06": 2.74, "dielectric_dependent_pbe0": 3.291, "dielectric_dependent_pbe0_with_vibrations": 3.067}, "cations": {"Sc": {"anions_around": 5.5, "median_bond_angstrom": 2.105}, "Zn": {"anions_around": 3.966, "median_bond_angstrom": 1.979}}, "largest_force_left_ev_angstrom": 0.042, "structure_from_learned_potential": {"lattice_angstrom": [[11.744, 0.0, 0.0], [0.0, 11.744, 0.0], [0.0, 0.0, 11.744]], "sites_fractional": [["Zn", 0.06, 0.1363, 0.879], ["Zn", 0.8443, 0.2769, 0.9798], ["Zn", 0.6216, 0.182, 0.9917], ["Zn", 0.6697, 0.4586, 0.1191], ["O", 0.2109, 0.3432, 0.3842], ["O", 0.6111, 0.2679, 0.6413], ["Sc", 0.9195, 0.5678, 0.5888], ["O", 0.3296, 0.2551, 0.1352], ["O", 0.2265, 0.3469, 0.9014], ["O", 0.6299, 0.5819, 0.0086], ["Zn", 0.5209, 0.5323, 0.3815], ["Zn", 0.824, 0.0792, 0.7832], ["Zn", 0.4019, 0.5808, 0.1573], ["O", 0.5778, 0.0874, 0.4868], ["Zn", 0.7672, 0.293, 0.5985], ["O", 0.7342, 0.2958, 0.4281], ["Zn", 0.1996, 0.2596, 0.5889], ["Zn", 0.1236, 0.87, 0.957], ["O", 0.0085, 0.8057, 0.8481], ["O", 0.0212, 0.0033, 0.9767], ["Zn", 0.3439, 0.2175, 0.8861], ["Zn", 0.2506, 0.106, 0.0724], ["Zn", 0.1911, 0.9352, 0.5294], ["O", 0.7895, 0.5868, 0.4702], ["Zn", 0.3412, 0.9333, 0.355], ["Zn", 0.7035, 0.0219, 0.5821], ["Zn", 0.8893, 0.8979, 0.9328], ["O", 0.9993, 0.9746, 0.2806], ["O", 0.5532, 0.8439, 0.9322], ["O", 0.7587, 0.0619, 0.2862], ["Zn", 0.2451, 0.0576, 0.7324], ["Zn", 0.5152, 0.397, 0.6577], ["O", 0.1409, 0.8071, 0.116], ["O", 0.3048, 0.5881, 0.7702], ["Zn", 0.4641, 0.6257, 0.7436], ["O", 0.781, 0.91, 0.8077], ["O", 0.5693, 0.5114, 0.7703], ["O", 0.6278, 0.4739, 0.2726], ["O", 0.5873, 0.0009, 0.703], ["Zn", 0.7244, 0.5519, 0.7428], ["O", 0.9107, 0.3978, 0.3048], ["O", 0.9054, 0.6341, 0.1126], ["O", 0.1239, 0.6039, 0.2605], ["O", 0.3852, 0.1296, 0.6818], ["O", 0.6729, 0.7929, 0.1874], ["Zn", 0.4933, 0.2948, 0.1708], ["Zn", 0.4857, 0.9798, 0.9912], ["Zn", 0.7095, 0.9613, 0.156], ["O", 0.9883, 0.0604, 0.7491], ["O", 0.5946, 0.06, 0.1008], ["Zn", 0.1044, 0.0878, 0.3304], ["Zn", 0.0316, 0.8947, 0.7041], ["Zn", 0.8369, 0.7639, 0.1963], ["O", 0.8866, 0.2023, 0.1383], ["Sc", 0.9918, 0.1164, 0.5784], ["Sc", 0.6091, 0.8502, 0.7734], ["Zn", 0.0128, 0.6413, 0.8345], ["O", 0.576, 0.3382, 0.0428], ["O", 0.3579, 0.9035, 0.5222], ["Zn", 0.2673, 0.6237, 0.9286], ["O", 0.361, 0.9893, 0.1061], ["Zn", 0.5194, 0.4508, 0.9256], ["O", 0.7386, 0.8804, 0.488], ["O", 0.2933, 0.6182, 0.5187], ["O", 0.8189, 0.4267, 0.0443], ["Sc", 0.9581, 0.0368, 0.1336], ["Zn", 0.0357, 0.271, 0.1536], ["O", 0.934, 0.7375, 0.6101], ["O", 0.1081, 0.4087, 0.1216], ["O", 0.8504, 0.9016, 0.0918], ["Zn", 0.1896, 0.4542, 0.2654], ["Zn", 0.541, 0.7735, 0.2874], ["O", 0.7488, 0.1792, 0.8892], ["Zn", 0.5839, 0.7354, 0.0515], ["Zn", 0.0816, 0.8375, 0.2721], ["O", 0.8177, 0.1325, 0.6173], ["O", 0.4469, 0.3332, 0.8109], ["O", 0.2746, 0.7919, 0.9333], ["O", 0.3727, 0.5156, 0.0125], ["O", 0.2642, 0.3991, 0.6207], ["Zn", 0.8342, 0.7706, 0.7335], ["Zn", 0.3263, 0.4462, 0.4705], ["O", 0.1143, 0.132, 0.1553], ["Zn", 0.1859, 0.5569, 0.6304], ["O", 0.2626, 0.0772, 0.3541], ["Zn", 0.6893, 0.7167, 0.5113], ["Zn", 0.3077, 0.2259, 0.3101], ["O", 0.535, 0.6919, 0.434], ["Zn", 0.4769, 0.0649, 0.2194], ["Zn", 0.2778, 0.3836, 0.0535], ["Zn", 0.3141, 0.8162, 0.7776], ["O", 0.2242, 0.1035, 0.8955], ["Zn", 0.0812, 0.4179, 0.944], ["O", 0.0208, 0.944, 0.5366], ["O", 0.1697, 0.1059, 0.5876], ["Zn", 0.5692, 0.2522, 0.4516], ["Sc", 0.8353, 0.2089, 0.3156], ["O", 0.0484, 0.5302, 0.7175], ["Zn", 0.3093, 0.8303, 0.1016], ["Zn", 0.4517, 0.0249, 0.5703], ["Zn", 0.6496, 0.9824, 0.3784], ["O", 0.039, 0.5158, 0.4809], ["O", 0.4388, 0.7369, 0.153], ["O", 0.4535, 0.7789, 0.7029], ["Zn", 0.7574, 0.4552, 0.3779], ["Zn", 0.031, 0.3512, 0.4387], ["Zn", 0.9054, 0.845, 0.4711], ["O", 0.9865, 0.2952, 0.8857], ["Zn", 0.3053, 0.4201, 0.7788], ["O", 0.9852, 0.187, 0.4], ["O", 0.8423, 0.6275, 0.8352], ["O", 0.4886, 0.4099, 0.4927], ["O", 0.4827, 0.1254, 0.9113], ["O", 0.1078, 0.581, 0.9591], ["Zn", 0.0749, 0.6548, 0.1054], ["O", 0.3536, 0.5305, 0.3023], ["O", 0.1997, 0.8996, 0.7047], ["O", 0.2172, 0.8231, 0.3622], ["Sc", 0.5341, 0.1623, 0.7497], ["O", 0.4789, 0.214, 0.3064], ["O", 0.5023, 0.9318, 0.3141], ["Zn", 0.9738, 0.3724, 0.7337], ["Zn", 0.9861, 0.607, 0.3592], ["Zn", 0.9212, 0.4761, 0.1653], ["O", 0.8251, 0.4349, 0.6699], ["O", 0.6801, 0.7132, 0.6822], ["Zn", 0.2471, 0.6637, 0.365], ["Zn", 0.4072, 0.7462, 0.5364], ["O", 0.0258, 0.2904, 0.6028], ["O", 0.9367, 0.757, 0.3299], ["Zn", 0.799, 0.589, 0.9855]]}, "structure_after_r2scan": {"lattice_angstrom": [[11.559, 0.21, -0.039], [0.21, 11.307, -0.413], [-0.039, -0.413, 12.264]], "sites_fractional": [["Zn", 0.0503, 0.1393, 0.8686], ["Zn", 0.83, 0.299, 0.9218], ["Zn", 0.6148, 0.1796, 0.0036], ["Zn", 0.6676, 0.4582, 0.1112], ["O", 0.2193, 0.3587, 0.3807], ["O", 0.6102, 0.2753, 0.6511], ["Sc", 0.9234, 0.5688, 0.5794], ["O", 0.3256, 0.3078, 0.154], ["O", 0.2439, 0.3242, 0.8977], ["O", 0.6315, 0.5833, 0.0041], ["Zn", 0.525, 0.5345, 0.3755], ["Zn", 0.8194, 0.0745, 0.7707], ["Zn", 0.3847, 0.5835, 0.1512], ["O", 0.5612, 0.0899, 0.4952], ["Zn", 0.7632, 0.2973, 0.5904], ["O", 0.744, 0.2828, 0.4259], ["Zn", 0.244, 0.2402, 0.6215], ["Zn", 0.1266, 0.9096, 0.9302], ["O", 0.0055, 0.8119, 0.8468], ["O", 1.0, 0.0281, 0.9732], ["Zn", 0.3228, 0.1663, 0.8715], ["Zn", 0.2613, 0.1439, 0.1444], ["Zn", 0.1821, 0.9016, 0.5203], ["O", 0.7816, 0.5728, 0.4772], ["Zn", 0.3368, 0.9405, 0.3684], ["Zn", 0.6945, 0.0338, 0.5838], ["Zn", 0.8821, 0.9009, 0.9404], ["O", 0.9788, 0.9944, 0.2983], ["O", 0.5438, 0.8327, 0.9232], ["O", 0.7277, 0.0257, 0.3071], ["Zn", 0.2312, 0.0236, 0.7085], ["Zn", 0.4991, 0.3995, 0.6332], ["O", 0.1219, 0.8386, 0.1309], ["O", 0.3102, 0.5968, 0.7764], ["Zn", 0.4719, 0.6383, 0.7383], ["O", 0.7721, 0.9176, 0.8192], ["O", 0.5703, 0.5106, 0.75], ["O", 0.6256, 0.4556, 0.2626], ["O", 0.5841, 0.0167, 0.7052], ["Zn", 0.7282, 0.5486, 0.7299], ["O", 0.9108, 0.4327, 0.2811], ["O", 0.9083, 0.6439, 0.0954], ["O", 0.1368, 0.5937, 0.2438], ["O", 0.3694, 0.1498, 0.7058], ["O", 0.6668, 0.7792, 0.1823], ["Zn", 0.5024, 0.3353, 0.2106], ["Zn", 0.4751, 0.9761, 0.9894], ["Zn", 0.7115, 0.9548, 0.1613], ["O", 0.9864, 0.0534, 0.7392], ["O", 0.598, 0.0493, 0.0926], ["Zn", 0.1056, 0.1004, 0.3372], ["Zn", 0.0202, 0.877, 0.6919], ["Zn", 0.8348, 0.7604, 0.2], ["O", 0.8675, 0.1715, 0.1828], ["Sc", 0.0042, 0.1168, 0.5811], ["Sc", 0.6011, 0.862, 0.775], ["Zn", 0.0187, 0.64, 0.8436], ["O", 0.5557, 0.3347, 0.0606], ["O", 0.3633, 0.9133, 0.5222], ["Zn", 0.2669, 0.6285, 0.9353], ["O", 0.3569, 0.0074, 0.1031], ["Zn", 0.5379, 0.4815, 0.9123], ["O", 0.7267, 0.8764, 0.4995], ["O", 0.2923, 0.6231, 0.5186], ["O", 0.8102, 0.4243, 0.0288], ["Sc", 0.9757, 0.0273, 0.1367], ["Zn", 0.9895, 0.2822, 0.1956], ["O", 0.9241, 0.746, 0.615], ["O", 0.0755, 0.3913, 0.1162], ["O", 0.8556, 0.8967, 0.0952], ["Zn", 0.206, 0.4266, 0.224], ["Zn", 0.5331, 0.7631, 0.2779], ["O", 0.7192, 0.1892, 0.8694], ["Zn", 0.5679, 0.7422, 0.0494], ["Zn", 0.0655, 0.8427, 0.2889], ["O", 0.8222, 0.134, 0.613], ["O", 0.4647, 0.3443, 0.8479], ["O", 0.2641, 0.8033, 0.9373], ["O", 0.3816, 0.5269, 0.0038], ["O", 0.3177, 0.394, 0.629], ["Zn", 0.8309, 0.7676, 0.7457], ["Zn", 0.3268, 0.4538, 0.4712], ["O", 0.1034, 0.1486, 0.1759], ["Zn", 0.2029, 0.5727, 0.6412], ["O", 0.2678, 0.0855, 0.3239], ["Zn", 0.6833, 0.7113, 0.519], ["Zn", 0.3314, 0.2367, 0.3454], ["O", 0.5353, 0.6996, 0.4282], ["Zn", 0.4877, 0.0578, 0.2134], ["Zn", 0.3806, 0.3489, 0.0072], ["Zn", 0.2975, 0.7984, 0.7831], ["O", 0.2035, 0.0526, 0.8633], ["Zn", 0.1056, 0.3979, 0.964], ["O", 0.012, 0.94, 0.5284], ["O", 0.1845, 0.085, 0.5713], ["Zn", 0.5793, 0.2447, 0.4399], ["Sc", 0.8415, 0.1435, 0.3382], ["O", 0.0587, 0.5451, 0.7087], ["Zn", 0.2895, 0.8502, 0.1054], ["Zn", 0.4476, 0.037, 0.595], ["Zn", 0.6212, 0.956, 0.3969], ["O", 0.0444, 0.5171, 0.4751], ["O", 0.4238, 0.7458, 0.1457], ["O", 0.4437, 0.7925, 0.7017], ["Zn", 0.766, 0.4395, 0.3666], ["Zn", 0.0693, 0.3476, 0.4673], ["Zn", 0.8927, 0.8376, 0.4724], ["O", 0.9879, 0.3056, 0.8704], ["Zn", 0.3192, 0.4165, 0.791], ["O", 0.9937, 0.1995, 0.4252], ["O", 0.8429, 0.6234, 0.8337], ["O", 0.4947, 0.4087, 0.4732], ["O", 0.4772, 0.1191, 0.9123], ["O", 0.1113, 0.5763, 0.9626], ["Zn", 0.0793, 0.6719, 0.1037], ["O", 0.37, 0.5394, 0.2946], ["O", 0.1896, 0.8547, 0.679], ["O", 0.209, 0.8234, 0.3708], ["Sc", 0.5492, 0.1916, 0.7747], ["O", 0.4887, 0.2093, 0.3027], ["O", 0.4878, 0.9279, 0.3066], ["Zn", 0.9951, 0.386, 0.7318], ["Zn", 0.9938, 0.5784, 0.3376], ["Zn", 0.9278, 0.4832, 0.1339], ["O", 0.8417, 0.4328, 0.6613], ["O", 0.6753, 0.7164, 0.6849], ["Zn", 0.246, 0.6547, 0.3597], ["Zn", 0.4095, 0.7517, 0.5379], ["O", 0.0756, 0.2885, 0.6217], ["O", 0.9328, 0.7445, 0.3312], ["Zn", 0.7989, 0.5964, 0.9775]]}, "run_times": ["r²SCAN and HSE06 on the channel's crystal in our DFT code (8 atoms): 8 s on 16 vCPUs (Intel Xeon).", "melt, quench and vibrations of the glass with PET-MAD, 6 runs (131 atoms): 2,087 to 3,070 s each on 4 vCPUs (AMD EPYC).", "r²SCAN relaxation of the glass in our DFT code, 6 runs (131 atoms): 145 to 1,230 s each on 16 vCPUs (AMD EPYC, Intel Xeon).", "levels of the glass in our DFT code, once with HSE06 and twice with dielectric-dependent PBE0, 6 runs (131 atoms): 496 to 3,375 s each on 16 vCPUs (AMD EPYC, Intel Xeon).", "melt and quench of the insulator on the channel with PET-MAD, 10 runs (307 atoms): 758 to 4,069 s each on 16 vCPUs (AMD EPYC, Intel Xeon).", "r²SCAN relaxation of the stack in our DFT code, 10 runs (403 atoms): 287 to 671 s each on 16 vCPUs (AMD EPYC, Intel Xeon)."]}